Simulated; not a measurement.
{"formula": "Co2PuBr8", "space_group": "C2/m", "property": "relaxed structure and formation energy", "method": {"name": "r²SCAN+U+rVV10 (U = 2.3 eV on Co)", "program": "dft", "known_error": "On oxides and halides with a U in our tests, it missed measured formation enthalpies by 0.03 eV per atom and volumes by 2% on average."}, "notes": ["A learned potential took the relaxation's first steps, and DFT finished it. No distortion of lower symmetry was looked for, except any that an order of spins or orbitals brings, so the crystal may be unstable against one.", "The values with spin–orbit coupling rest on a further run, with no atom moved and the spins started along c. All the others leave it out. With Pa to Cm we haven't tested the coupling's effect on the formation energy against measurement, and it can differ much between functionals and between programs.", "The hull is built from a list of measured and predicted phases of these elements, in the same method. Most of those were relaxed by a learned potential and then loosely by DFT, which in a few left the potential's cell as it was.", "The energies of the metals with a U, and of O₂, F₂ and Cl₂, each have a shift that is fitted to measured formation enthalpies.", "The density takes Pu's mass number as 244.", "A label such as Br1 counts that element's sites, in the structure's order.", "Our list of phases has no other structure of this formula, so none was compared.", "A partly filled 5f shell has several states in r²SCAN, and a calculation can end in one that is up to 0.1 eV per atom above the lowest, with another gap and another ranking of the magnetic orders.", "The moments on plutonium are the spins alone, without the orbital moment, which opposes the spin and is usually as large or larger. The real moments on plutonium, and their order, may be quite different, or they may vanish. With five 5f electrons plutonium's real moment is about 1 μB at most, and with six it is zero, so a larger spin here doesn't mean a larger real moment.", "Plutonium has no stable isotope, so this crystal is radioactive.", "Its gap is called direct or indirect in the zone of the magnetic cell, which is twice as large as the crystal's primitive cell and folds its bands. r²SCAN puts the filled 5f levels of plutonium too high and the empty ones too low, so the real gap may be much wider than r²SCAN's, as it was by 1.5 to 2 eV in our tests of three dioxides.", "r²SCAN+U+rVV10 can choose the wrong magnetic order, or give one to a crystal that really has none."], "caution": "Some of these results are doubtful; see the notes after them.", "structure": {"cell": {"a": 13.652, "b": 7.788, "c": 6.445, "beta": 92.04}, "sites": [["Co", "4i", 0.1753, 0, 0.621], ["Pu", "2a", 0, 0, 0], ["Br", "4i", 0.1734, 0, 0.2411], ["Br", "4i", 0.339, 0, 0.7247], ["Br", "8j", 0.0826, 0.2465, 0.7505]], "relaxed_in": "r²SCAN+U+rVV10 (U = 2.3 eV on Co)", "before_relaxation": {"source": "a calculated one from the Alexandria database", "space_group": "C2/m", "cell": {"a": 12.26, "b": 10.537, "c": 6.518, "beta": 93.32}, "sites": [["Co", "4i", 0.1976, 0, 0.6462], ["Pu", "2a", 0, 0, 0], ["Br", "4i", 0.1889, 0, 0.2773], ["Br", "4i", 0.3764, 0, 0.7581], ["Br", "8j", 0.1028, 0.1836, 0.763]]}}, "values": {"formation_energy_eV_per_atom": -0.987, "energy_above_hull_meV_per_atom": 103, "band_gap_eV": 0.38, "gap_is_direct": false, "least_direct_gap_eV": 0.4, "density_g_per_cm3": 4.86, "volume_Å3_per_atom": 31.13, "magnetic_order": "antiferromagnetic", "kind_of_order_is_decided_in_this_method": true, "net_moment_μB_per_formula_unit": 0.0, "formation_energy_with_spin_orbit_eV_per_atom": -0.991, "band_gap_with_spin_orbit_eV": 0.41, "dimensions_of_bonding": 1, "is_polar": false, "nearest_neighbours_Å": {"Co–Br": 2.31, "Pu–Br": 2.77}, "neighbours": {"Co": "4 Br (1 at 2.31, 1 at 2.45 and 2 at 2.46 Å) [CoBr₄ tetrahedron, angles 103 to 114°]", "Pu": "6 Br (4 at 2.77 and 2 at 2.79 Å) [PuBr₆ octahedron]", "Br1": "1 Co at 2.45 Å and 1 Pu at 2.79 Å", "Br2": "1 Co at 2.31 Å", "Br3": "1 Co at 2.46 Å and 1 Pu at 2.77 Å"}, "shortest_distances_of_other_pairs_Å": {"Co–Pu": 3.48}, "lowest_mixture_of_other_formulas": [{"formula": "CoBr2", "space_group": "P-3m1", "share_of_atoms": 0.545, "formation_energy_eV_per_atom": -0.679, "structure_is_from": "the Materials Project"}, {"formula": "PuBr4", "space_group": "C2/c", "share_of_atoms": 0.455, "formation_energy_eV_per_atom": -1.583, "structure_is_by_analogy": true}], "energy_above_that_mixture_meV_per_atom": 103}, "notes_on_the_results": {"notes": ["The crystal's relaxation moved far from the starting structure.", "Through its 4 Br, Co shares an edge with 1 Pu, and a corner with 1 Pu. Through its 6 Br, Pu shares edges with 2 Co, and corners with 2 Co.", "The strongest bonds, judged by their lengths, form chains, and the shortest contact between those is Br–Br at 3.83 Å.", "The formation energy is relative to Co's fitted energy, distorted δ-Pu (not its usual form, antiferromagnetic in r²SCAN+rVV10, unlike the real metal) and solid Br₂.", "Occupations of the d shells' natural orbitals, out of 1 for each spin, with U = 2.3 eV on Co: Co, majority 1.00 × 3, 0.99 × 2 and minority 0.99, 0.97, 0.17, 0.12, 0.11.", "The electrons with a U may settle in several states, and this is the lowest that a search found in this cell.", "Spin–orbit coupling changes the gap by at most a third, and on average narrows the direct gaps by under a third of the least one, so the bands are taken not to be inverted by it."]}, "run_times": {"relaxation_and_ground_state": ["The learned potential PET-OMat, first guess at the structure, which DFT may not use (11 atoms): 10 s on 4 vCPUs (AMD EPYC).", "r²SCAN+U+rVV10 single point, 5 runs (spin-polarised): from 96 s (22 atoms, 8 k-points, light settings) to 3.2 min (11 atoms, 24 k-points) on 4 vCPUs (Intel Xeon), summing to 12 min.", "r²SCAN+U+rVV10 single point, 32 runs (spin-polarised): from 18 s (11 atoms, 64 k-points, light settings) to 9.7 min (22 atoms, 32 k-points, light settings) on 16 vCPUs, summing to 68 min.", "r²SCAN+U+rVV10 search for the lowest filling of the orbitals, 2 runs (spin-polarised, light settings): 1.8 min (22 atoms, 4 k-points) and 3.1 min (11 atoms, 9 k-points) on 4 vCPUs (Intel Xeon).", "r²SCAN+U+rVV10 relaxation, 6 runs (spin-polarised): from 2.2 min (11 atoms, 128 k-points, 2 steps) to 31 min (11 atoms, 48 k-points, 21 steps) on 16 vCPUs (Intel Xeon), summing to 58 min.", "r²SCAN+U+rVV10 single point with band energies, 3 runs (22 atoms, spin-polarised): from 1.9 min (64 k-points, bands at 20 k-points) to 5.0 min (64 k-points, bands at 93 k-points) on 16 vCPUs (Intel Xeon), summing to 8.9 min.", "r²SCAN+U+rVV10+SOC single point with band energies (22 atoms, 16 k-points, bands at 13 k-points): 11 min on 16 vCPUs (Intel Xeon).", "r²SCAN+U+rVV10+SOC single point with band energies (22 atoms, 16 k-points, with a search for the band edges over many further k-points): 52 min on 32 vCPUs (Intel Xeon).", "Together these used 68 vCPU-hours."]}}